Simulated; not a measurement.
{"property": "capture of carriers at a defect's level", "host": "wurtzite AlN", "formula": "AlN", "space_group": "P6_3mc", "defect": "Be on a site of Al next to Zr on a site of Al", "symbol": "Be_Al–Zr_Al", "level": "(+1/0)", "method": "Every value is calculated by DFT, and not measured, in our plane-wave PAW DFT code. Each is under its method's name: the screened hybrid HSE06; DD-r²SCAN, which is r²SCAN with a share of 1/ε∞ = 0.236 of unscreened exact exchange; the middle-range hybrid HISS; or plain r²SCAN, whose gap is too narrow. The cell has 160 sites, on r²SCAN's lattice, with one mean-value k-point and smooth cutoffs centred on 480 eV (HSE06 and HISS) and 510 eV (DD-r²SCAN and r²SCAN). Each charge's start came from a search of many sites, shapes and spins in r²SCAN and HSE06, on an earlier build. HSE06 relaxed those starts. To find two states that a downhill path joins, one charge's structure is then given the other charge and relaxed. Each method relaxed both states at those spins, and followed each along the line through the minima, with closed shells kept unpolarised. Lower electronic states were searched for at both minima's structures, and not at the other points. The points take a looser SCF tolerance than the default, which moved a test's energy by under 0.2 meV. Where the carrier leaves its orbital on the defect, the difference of the two curves is extended as a straight line. Levels have Kumagai and Oba's correction (Phys. Rev. B 89, 195205), and count from that method's own band edges. The ions beyond the cell are added, as a second vibration that a point charge displaces, to the relaxation energies, Huang–Rhys factors, light, barriers and cross-sections. Cross-sections follow Alkauskas, Yan and Van de Walle (Phys. Rev. B 90, 075202), on each method's anharmonic curves. All take HSE06's electron–phonon coupling with the bands within 26 meV of the edge, uncorrected for the cell's charge, and a point charge's Sommerfeld factor at HSE06's harmonic mean mass. That analysis is by our own code. There is no spin–orbit coupling, dispersion term, vibrational entropy or narrowing of the gap by vibrations.", "lab_check": {"result": "This kind missed most of the marks that were set before it was compared with measurements. Only its levels passed. The figures are HSE06's, mostly for Si, Ge and GaN, and no gate oxide or silicon nitride was checked.", "levels": "Passed in HSE06 and DD-r²SCAN, and missed in the other two. 55 of 57 were found, and missed by 0.13 eV on average (10% of the gap), and by up to 0.67. DD-r²SCAN's missed by 0.13, HISS's by 0.18 and r²SCAN's by 0.28. Differences within a host missed by 0.14 eV, which is 90% of their mean size, though those over 0.2 eV had the right sign in 93% of pairs. The only three in oxides (Ga₂O₃ and ZnO) were all about 0.4 eV too shallow (34 to 71% of their depth). HSE06's gaps of GaN and AlN are 8% too narrow, and the other hybrids' 5 to 16% too wide. Oxides' gaps may be further off.", "relaxation_energies": "Missed. 20 were too large by 0.17 eV on average (53% of the measured mean), as an offset and not a factor, and the other hybrids' were larger still. In GaN about 0.07 eV of that comes from how the measured ones are defined. Changes within a host were good to 28%, and those over 0.1 eV had the right sign in 96% of pairs. Ten phonon energies were 37% too low, largely as they leave out the ions beyond the cell.", "light": "Missed. All 16 energies were too low, by 0.45 eV on average (17%; DD-r²SCAN's missed by 12% and HISS's by 11%) and by up to 1.3 in ZnO, though changes over 0.2 eV within a host all had the right sign. Ten widths in GaN were within 11% on average, but their order was unreliable.", "cross_sections": "Missed badly. 30 of 44 got a value. The 16 that release under three times their relaxation energy were off by a median factor of 10, and by up to 10⁵. The other 14 were off by a median factor of about 6,000, and by up to 10¹⁰ or more, nearly all too low, as were all 7 at attractive centres.", "barriers": "Missed. The cross-sections' own had a value for only 11, which missed by 0.02 eV on average, or as much as their size. Of the 16 classical barriers on the curves, 8 were under 0.1 eV, and the rest were 0.12 to 2.3 eV. So a high barrier or a small cross-section here doesn't show that the real capture is slow."}, "known_error": "A random sample, of 69 levels of 25 defects, was repeated in HSE06 in a cell about twice as large, at one k-point. In gaps over 2 eV the levels moved by 0.3% of the gap on average, the relaxation energies by 1.5% of their mean and the barriers by 5% of theirs. In narrower gaps those were 1.3%, 7% and 27%, the last mostly in a few cases. Cross-sections typically moved under twofold, but at worst by over 10⁵ (in Ge). By the later, fuller set of those repeats, about one in nine distances between the minima, and one in seven Huang–Rhys factors, moved by 10% or more. Searching 26 crossings in all coordinates changed their barriers by about 20% of their mean, and lowered 5 by over 0.1 eV. In a small cell, VASP's HSE06 repeated 172 sums of the two relaxation energies to 0.3% of their mean in the wider gaps, and to 0.5% in the narrower. In one more it ended in another electronic state, and was 55% higher. A barrier that rests on an extended curve is rough. Searching 61 defects again, with three times the random moves, found a lower state at 7 of their 183 stable charges (4%).", "definitions": "Q is the mass-weighted distance along the straight line from the higher charge's minimum (x = 0) to the lower's (x = 1). A charge's relaxation energy is its energy at the other's structure above its own minimum. Its phonon energy is from the cell's curvature along Q about that minimum, and its Huang–Rhys factor counts the phonons in its relaxation. A barrier on the curves is the least classical energy at which the two states meet, with the carrier at its band's edge. Tunnelling or a crossing off the line can make a real activation energy far lower, and a repulsive centre's field adds to it. Marcus's is (released − λ)²/4λ, for the mean relaxation energy λ, where the two are within twofold. A capture is inverted if it releases more than the final charge's relaxation energy. Light's energies are vertical ones, between the level and that band's edge. They're given where they lie in the gap and both charges keep the carrier on the defect, and don't show that it glows. A width is at half height, for a Gaussian. It takes one vibration along the line for all those in the cell, and so is narrower than they would give wherever soft and stiff ones both take part. A cross-section is for direct capture by many phonons alone, into one final structure, and is the coefficient over √(3kT/m), with the density-of-states mass. It leaves out capture through excited or hydrogen-like states, other vibrations, Auger capture and light, so a real one can be far larger. The carrier is taken to be in its band, though many oxides trap holes by themselves. A host's atom between the sites, with an empty site beside it, has sometimes just swung aside by about 1 Å, with its bonds whole. A small v is a vacancy.", "notes_with_values_in_HSE06_unless_they_name_another_method": ["Some of these results are doubtful; see the notes after them."], "band_gap_eV": {"HSE06": 5.59, "DD-r²SCAN": 6.65, "HISS": 6.62, "r²SCAN": 4.91}, "level_above_valence_band_eV": {"HSE06": 0.12, "DD-r²SCAN": 0.63, "HISS": 0.55, "r²SCAN": -0.23}, "distance_between_the_minima_u½Å": {"HSE06": 1.68, "DD-r²SCAN": 1.85, "HISS": 1.95, "r²SCAN": 0.56}, "longest_move_of_an_atom_Å": {"HSE06": 0.36, "DD-r²SCAN": 0.4, "HISS": 0.41, "r²SCAN": 0.1}, "part_of_each_relaxation_energy_from_ions_beyond_the_cell_eV": 0.2, "states": [{"charge": 1, "net_spin_μB": 1, "structure_in_HSE06": "One Be lies 0.37 Å from a 4-fold site of Al, with 3 N at 1.71 to 1.76 Å. One Zr lies on a 4-fold site of Al, with 5 N at 2.02 to 2.80 Å. Those two atoms are 3.25 Å apart.", "relaxation_is_a_rough_one_from_an_extended_curve_in": "HSE06, DD-r²SCAN, HISS and r²SCAN", "relaxation_energy_eV": {"HSE06": 0.61, "DD-r²SCAN": 0.85, "HISS": 1.04, "r²SCAN": 0.28}, "phonon_energy_meV": {"HSE06": 43, "DD-r²SCAN": 46, "HISS": 47, "r²SCAN": 41}, "Huang_Rhys_factor": {"HSE06": 11.0, "DD-r²SCAN": 16.0, "HISS": 20.0, "r²SCAN": 3.6}}, {"charge": 0, "net_spin_μB": 0, "structure_in_HSE06": "One Be lies on a 4-fold site of Al, with 4 N at 1.78 to 1.92 Å. One Zr lies on a 4-fold site of Al, with 5 N at 2.00 to 2.75 Å. Those two atoms are 2.96 Å apart.", "relaxation_energy_eV": {"HSE06": 0.98, "DD-r²SCAN": 1.1, "HISS": 1.17, "r²SCAN": 0.35}, "phonon_energy_meV": {"HSE06": 61, "DD-r²SCAN": 60, "HISS": 59, "r²SCAN": 63}, "Huang_Rhys_factor": {"HSE06": 15.0, "DD-r²SCAN": 17.0, "HISS": 18.0, "r²SCAN": 4.1}}], "electron_capture": {"reaction": "Be_Al–Zr_Al(+1) + e⁻ → Be_Al–Zr_Al(0)", "centre": "attractive", "energy_released_eV": {"HSE06": 5.47, "DD-r²SCAN": 6.01, "HISS": 6.07, "r²SCAN": 5.14}, "barrier_rests_on_an_extended_curve_in": "r²SCAN", "barrier_on_the_curves_eV": {"HSE06": "over 2.5", "DD-r²SCAN": "over 2.5", "HISS": "over 2.5", "r²SCAN": "over 2.5"}, "Marcus's_barrier_eV": {"HSE06": "over 2.5", "DD-r²SCAN": "over 2.5", "HISS": "over 2.5", "r²SCAN": "over 2.5"}, "emitted_light_eV": {"HSE06": 4.49, "DD-r²SCAN": 4.91, "HISS": 4.9, "r²SCAN": 4.79}, "its_width_at_0_K_eV": {"HSE06": 0.55, "DD-r²SCAN": 0.56, "HISS": 0.56, "r²SCAN": 0.45}, "doubts_on_the_cross_section": "In HSE06 the capture releases over three times its relaxation energy, where one vibration gives far too little, and other routes usually take over. An attractive centre often captures much faster through its hydrogen-like states.", "direct_multiphonon_cross_section_at_300_K_cm²": {"HSE06": "under 1e-24", "DD-r²SCAN": "under 1e-24", "HISS": "under 1e-24"}, "in_HSE06": {"coupling_eV_per_u½Å": 0.064, "coupling_taken_at": "Be_Al–Zr_Al(+1)", "Sommerfeld_factor_at_300_K": 11.0}}, "hole_capture": {"reaction": "Be_Al–Zr_Al(0) + h⁺ → Be_Al–Zr_Al(+1)", "centre": "neutral", "energy_released_eV": {"HSE06": 0.12, "DD-r²SCAN": 0.63, "HISS": 0.55, "r²SCAN": -0.23}, "barrier_rests_on_an_extended_curve_in": "DD-r²SCAN and HISS", "barrier_on_the_curves_eV": {"DD-r²SCAN": 0.02, "HISS": 0.08}, "Marcus's_barrier_eV": {"HSE06": 0.14, "DD-r²SCAN": 0.03, "HISS": 0.07, "r²SCAN": 0.24}, "absorbed_light_that_frees_the_carrier_eV": {"HSE06": 1.1, "DD-r²SCAN": 1.73, "HISS": 1.72, "r²SCAN": 0.11}, "doubts_on_the_cross_section": "A value over 2.7e-14 cm² passes what s-wave scattering allows at 300 K, so it only shows that the capture is very fast.", "direct_multiphonon_cross_section_at_300_K_cm²": {"HSE06": 9.9e-16, "DD-r²SCAN": 8.9e-14, "HISS": 1.3e-14}, "its_range_among_the_hybrids_in_decades": 2.0, "in_HSE06": {"coupling_eV_per_u½Å": 0.12, "coupling_taken_at": "Be_Al–Zr_Al(+1)", "Sommerfeld_factor_at_300_K": 1.0, "coefficient_at_300_K_cm³_per_s": 9.2e-09, "cross_section_cm²": {"150 K": 2.5e-16, "450 K": 2.4e-15}, "its_activation_energy_near_300_K_eV": 0.06}}, "agreement_between_methods": {"the_level_lies": {"in the gap's lower half": "HSE06, DD-r²SCAN and HISS", "outside the gap": "r²SCAN"}, "the_lower_barrier_on_the_curves_is": {"the hole's": "HSE06, DD-r²SCAN, HISS and r²SCAN"}, "the_electron's_capture_is": {"inverted": "HSE06, DD-r²SCAN, HISS and r²SCAN"}, "the_hole's_capture_is": {"not inverted": "HSE06, DD-r²SCAN, HISS and r²SCAN"}, "range_of_λ_among_the_hybrids_as_percent_of_its_mean": 33}, "atoms_in_HSE06": {"orbital_that_takes_the_carrier": "By Löwdin's projections at x = 0.5 and one k-point, which can make like atoms differ, it has 45% on N6 (mostly p), 8% on N2 (mostly p) and 8% on N1 (mostly p), and 5% on the half of the atoms that is furthest from the defect.", "bonds_and_near_distances_that_change_most_Å_from_+1_to_0": ["N6–Be1 2.406 → 1.838", "N3–Be1 1.763 → 1.918", "N1–Be1 1.712 → 1.782", "N2–Be1 1.713 → 1.782", "N6–Zr1 2.058 → 1.998", "N3–Zr1 2.797 → 2.747"], "columns": "atom | place at x = 0, in Å from the defect's middle | move to x = 1, in Å | moments at x = 0 and 1, in μB | Bader charges likewise", "nearest_atoms": ["Be1 | 0.00 0.91 -1.35 | 0.00 0.07 0.36 | 0.01 0.00 | 1.72 1.72", "Zr1 | 0.00 -0.91 1.35 | 0.00 0.03 -0.03 | 0.03 0.00 | 2.37 2.36", "N1 | 1.49 1.73 -1.54 | 0.02 0.02 0.00 | 0.05 0.00 | -2.45 -2.47", "N2 | -1.49 1.73 -1.54 | -0.02 0.02 0.00 | 0.05 0.00 | -2.45 -2.48", "N3 | 0.00 -0.85 -1.45 | 0.00 -0.04 0.02 | 0.03 0.00 | -2.45 -2.44", "N4 | 1.69 -1.90 0.86 | 0.02 0.00 0.01 | 0.01 0.00 | -2.25 -2.27", "N5 | -1.69 -1.90 0.86 | -0.02 0.00 0.00 | 0.01 0.00 | -2.25 -2.27", "N6 | 0.00 1.13 1.05 | 0.00 -0.07 -0.20 | 0.59 0.00 | -1.69 -2.22", "N7 | 0.00 -0.92 3.43 | 0.00 0.00 0.00 | 0.01 0.00 | -2.27 -2.30", "Al1 | -1.65 1.89 1.52 | 0.07 -0.05 -0.03 | 0.02 0.00 | 2.48 2.48"]}, "curves_in_HSE06": {"columns": "x | Q in u½Å | the cell's energy in eV above its own minimum, of Be_Al–Zr_Al(+1) | of Be_Al–Zr_Al(0). Brackets mark a point that the curve leaves out, as one charge's electrons are changing their state there or before it, and a dash one that wasn't obtained.", "points": ["-1.86 | -3.11 | 2.601 | 5.399", "-1.38 | -2.31 | 1.402 | 3.772", "-0.93 | -1.55 | 0.614 | 2.528", "-0.51 | -0.85 | 0.176 | 1.613", "0.00 | 0.00 | 0.000 | 0.779", "0.25 | 0.42 | 0.035 | 0.471", "0.50 | 0.84 | 0.127 | 0.230", "0.75 | 1.26 | 0.243 | 0.065", "1.00 | 1.68 | (0.339) | 0.000", "1.38 | 2.31 | (0.611) | 0.231", "1.59 | 2.66 | – | 0.659", "1.79 | 3.00 | – | 1.475", "1.97 | 3.30 | – | 2.688"]}, "host_crystal": {"primitive_cell_Å": ["3.1071 0.0000 0.0000", "-1.5536 2.6908 0.0000", "0.0000 0.0000 4.9789"], "supercell_matrix": [[-4, 0, 0], [1, -2, 2], [2, 5, 0]], "nearest_image_Å": 12.4, "means_over_directions_in_r²SCAN": {"optical_permittivity": 4.24, "static_permittivity": 8.23, "mean_longitudinal_optical_phonon_meV": 113}, "masses_of_one_band_and_valley_in_HSE06": {"electron": {"density_of_states": 0.3, "harmonic_mean": 0.3}, "hole": {"density_of_states": 1.6, "harmonic_mean": 0.64}}}, "notes_on_the_results": {"notes_with_values_in_HSE06_unless_they_name_another_method": ["This Be_Al–Zr_Al(+1) lies 0.33 eV above the lowest that was found at that charge, and so is metastable. The level between the two charges' lowest states is at 0.45 eV from the valence band's edge.", "In r²SCAN an atom ended over 0.25 Å from its start, so the values are for another structure than HSE06's.", "In r²SCAN the level lies outside the gap, so one of the two charges would give up its carrier to a band."]}, "run_times": ["HSE06 relaxation and search for lower electronic states in our DFT code, 4 runs (160 atoms): 18 to 25 s each on one H100.", "HSE06 in our DFT code: both charges' relaxations, the points of both curves, and the searches for lower electronic states (160 atoms): 124 s on one H100.", "HSE06 relaxation of the perfect supercell, and band edges in the primitive cell, in our DFT code (160 atoms): 16 s on one H200.", "HSE06 electron–phonon couplings with the band edges in our DFT code (160 atoms): 82 s on one H100.", "DD-r²SCAN in our DFT code: both charges' relaxations, the points of both curves, and the searches for lower electronic states (160 atoms): 169 s on one H100.", "DD-r²SCAN relaxation of the perfect supercell, and band edges in the primitive cell, in our DFT code (160 atoms): 17 s on one H200.", "HISS in our DFT code: both charges' relaxations, the points of both curves, and the searches for lower electronic states (160 atoms): 172 s on one H100.", "HISS relaxation of the perfect supercell, and band edges in the primitive cell, in our DFT code (160 atoms): 34 s on one H200.", "r²SCAN in our DFT code: both charges' relaxations, the points of both curves, and the searches for lower electronic states (160 atoms): 523 s on 32 vCPUs (AMD EPYC 9755).", "r²SCAN relaxation of the perfect supercell, and band edges in the primitive cell, in our DFT code (160 atoms): 12 s on one H200."]}